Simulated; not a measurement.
{"material": "Hf0.5Zr0.5O2 with Co on 3.12% of the cation sites and compensating vacancies on 1.56% of the O sites, stress-free", "series": ["Hf0.5Zr0.5O2 with 1 X on cation sites and 1 anion vacancy, in a cell of 32 formula units, stress-free: the element X changes", "Fluorite oxides with 1 Co on cation sites and 1 anion vacancy, in a cell of 32 formula units, stress-free: the host changes", "Hf0.5Zr0.5O2 with n Co on cation sites and n anion vacancies, in a cell of 32 formula units, stress-free: the number n changes"], "method": "Plane-wave PAW DFT in our DFT code, with static nuclei, in a neutral periodic cell of 32 formula units, Zr16Hf15CoO63. Structures were searched with the learned potential PET-MAD, which also proposed the steps, and relaxed on r²SCAN+rVV10's forces at the k-point (¼, ¼, ¼). Values in r²SCAN, PBEsol and LDA are each relaxed again in that functional, on its own lattice, and HSE06's are single points on the r²SCAN+rVV10 structures. Energies, gaps and charges are taken on four k-points that include Γ, after a search for lower electronic states, which also tries spin in the main method, and in the others if the gap is narrow. A gap is between the last filled and the first empty level there, a defect's included. The smooth cutoff is centred at 570 eV, or 510 eV in HSE06. The cell's edges are free and its angles held. The polar phase's long axis is a, its polar and spacer layers alternate along b, and its polar axis is c. Space groups are those of the pure oxides. The starting state was tested for a plateau by relaxing its atoms further, towards 0.001 eV/Å, and then its cell if they moved, and any fall of over 0.5 meV per formula unit was kept. The reversed states and any minimum on a route weren't tested so. The cations are in one fixed quasi-random arrangement. The moments of Co start high and parallel, and there is no Hubbard U. Coordinations are Hoppe's effective ones, with their weighted bond lengths. The dopants' and vacancies' sites aren't searched again in the reversed state, so it can differ in energy. Uniform reversal is a climbing elastic band on which the rows of anions along c are held in step, as is the ions' net shift along a and b. The atoms are otherwise free. A barrier is its top over the starting state. That top wasn't tested for a second unstable direction, so a lower way may lie beside it. The polarisation is half the charge that a reversal moves along c, by Berry phases. Those phases, and the images' and the reversed state's energies, are at (¼, ¼, ¼). The steepest slope is the field along c at which the band's own path would run downhill throughout. Nothing is relaxed in a field, so it only estimates the intrinsic coercive field. Real films switch by nuclei and moving walls, at lower fields. The free path holds no atoms, and its barrier depends on the cell's size. It was searched with PET-MAD, on which its way between the saddles rests. The other methods have only the saddle that is highest in the main one.", "known_errors": ["The checks against measurements give mean differences, for r²SCAN+rVV10 unless another method is named. Our marks were set beforehand. A value's is in brackets, and changes between compositions or stresses have to be within 50% of their size, with 80% going the right way.", "The polarisation by the tetragonal route, against spontaneous ones inferred from Y-doped HfO2 films: 12% off on 3 values (mark 20%). This met our marks.", "That polarisation, against √3 times the remanent one of (111) HfO2 films with Ce, Y or Zr: 2.1 times as large on 5 values (mark 20%); the changes are 46% off; 2 of 2 go the right way. This missed our marks. A remanent value counts only the part of a film that is polar and switches.", "The steepest slope of a uniform reversal's energy against its polarisation, on the route where it's least, against the coercive fields along c of (111) HfO2 films with Ce, Y or Zr: 7.7 times as large on 5 values (mark 50%). This missed our marks. Films switch by nuclei and moving walls.", "Barriers have no measured values. Other dopants weren't checked, nor the effects of vacancies or strain.", "VASP's r²SCAN+rVV10 differs by 4% on 22 barriers (of 74 meV per formula unit on average).", "In undoped crystals, on 24 barriers (of 106 meV per formula unit on average), the differences from the RPA are 5% for r²SCAN+rVV10, 7% for r²SCAN, 5% for PBEsol, 9% for LDA and 12% for HSE06.", "The free path is searched twice, the second time harder, and the lower sound one is kept. ", "Our DFT code warns that the Berry phases' mesh is coarse, but 2×2×4 k-points changed 15 polarisations by 0.3% at most.", "Another quasi-random arrangement of the dopants changed 48 uniform barriers by 11% on average, and 37 meV per formula unit at most."], "starting_state": {"r²SCAN+rVV10": {"a_b_c_A": [5.242, 5.037, 5.074], "volume_per_cation_site_A3": 33.49, "by_element": {"Co": {"coordination": 5.5, "bond_A": 2.109, "bader_charge_e": 1.36}, "Hf": {"coordination": 6.7, "bond_A": 2.128, "bader_charge_e": 2.73}, "Zr": {"coordination": 6.7, "bond_A": 2.143, "bader_charge_e": 2.69}, "O": {"coordination": 3.4, "bond_A": 2.134, "bader_charge_e": -1.35}}, "mean_anion_shifts_from_fluorite_A": {"tetragonal_along_a": 0.344, "polar_along_c": 0.274, "antipolar_along_c": 0.272}, "moment_muB": 3.0}, "gap_eV": {"r²SCAN+rVV10": 2.14, "HSE06": 4.33}}, "uniform_reversal": {"by the tetragonal structure": {"motion": "The threefold oxygens go back through their fluorite sites, and the same layers end polar.", "barrier_meV_per_formula_unit": {"r²SCAN+rVV10": 48.4, "r²SCAN": 48.5, "PBEsol": 46.8, "LDA": 43.0, "HSE06": 46.1}, "polarisation_uC_per_cm2": {"r²SCAN+rVV10": 49.7, "r²SCAN": 47.8, "PBEsol": 50.2, "LDA": 52.3}, "steepest_slope_as_a_field_there_and_back_MV_per_cm": {"r²SCAN+rVV10": [11.3, 10.4], "r²SCAN": [11.3, 10.3], "PBEsol": [11.3, 9.9], "LDA": [11.0, 9.9]}, "reversed_state's_energy_meV_per_formula_unit": {"r²SCAN+rVV10": 10.4, "r²SCAN": 10.6, "PBEsol": 10.1, "LDA": 9.9}, "r²SCAN+rVV10": {"tetragonal_minimum": "yes", "anions'_mean_travel_against_the_cations_A": 0.539, "effective_charge_of_an_anion_over_that_travel_e": -1.96, "images": {"charge_switched_uC_per_cm2": [0.0, 6.3, 12.7, 20.2, 29.6, 36.2, 46.3, 59.2, 70.5, 78.8, 86.1, 92.9, 99.4], "energy_meV_per_formula_unit": [0.0, 6.1, 20.2, 35.8, 42.9, 40.7, 37.0, 42.8, 48.3, 43.8, 31.3, 17.0, 10.4], "largest_force_left_eV_per_A": 0.08}}, "top": {"r²SCAN+rVV10": {"a_b_c_A": [5.211, 5.067, 5.073], "volume_per_cation_site_A3": 33.49, "by_element": {"Co": {"coordination": 5.1, "bond_A": 2.095, "bader_charge_e": 1.37}, "Hf": {"coordination": 6.4, "bond_A": 2.122, "bader_charge_e": 2.73}, "Zr": {"coordination": 6.4, "bond_A": 2.14, "bader_charge_e": 2.69}, "O": {"coordination": 3.2, "bond_A": 2.131, "bader_charge_e": -1.36}}, "mean_anion_shifts_from_fluorite_A": {"tetragonal_along_a": 0.287, "polar_along_c": -0.102, "antipolar_along_c": -0.087}, "moment_muB": 3.0}, "gap_eV": {"r²SCAN+rVV10": 2.3, "HSE06": 4.59}}}, "with the layers changing roles": {"motion": "The spacer layers turn polar as the polar ones turn into spacers. Halfway is the Pbcn structure, or the tetragonal one where the antipolar shift vanishes.", "barrier_meV_per_formula_unit": {"r²SCAN+rVV10": 56.7, "r²SCAN": 55.3, "PBEsol": 54.5, "LDA": 53.4, "HSE06": 53.7}, "polarisation_uC_per_cm2": {"r²SCAN+rVV10": 50.7, "r²SCAN": 48.5, "PBEsol": 51.0, "LDA": 53.5}, "steepest_slope_as_a_field_there_and_back_MV_per_cm": {"r²SCAN+rVV10": [11.6, 10.3], "r²SCAN": [11.8, 10.3], "PBEsol": [11.4, 10.0], "LDA": [11.2, 9.7]}, "reversed_state's_energy_meV_per_formula_unit": {"r²SCAN+rVV10": 18.8, "r²SCAN": 18.6, "PBEsol": 19.6, "LDA": 20.9}, "antipolar_shift_near_halfway_A": {"r²SCAN+rVV10": 0.02, "r²SCAN": 0.01, "PBEsol": 0.01, "LDA": 0.01}, "r²SCAN+rVV10": {"anions'_mean_travel_against_the_cations_A": 0.55, "effective_charge_of_an_anion_over_that_travel_e": -1.96, "images": {"charge_switched_uC_per_cm2": [0.0, 4.2, 7.7, 12.2, 18.0, 25.4, 31.5, 57.2, 73.6, 75.3, 79.2, 84.7, 90.4, 95.9, 101.4], "energy_meV_per_formula_unit": [0.0, 2.8, 8.8, 19.1, 32.8, 44.1, 46.6, 43.4, 56.6, 56.5, 54.0, 45.4, 33.3, 23.0, 18.8], "largest_force_left_eV_per_A": 0.06}}, "top": {"r²SCAN+rVV10": {"a_b_c_A": [5.213, 5.075, 5.073], "volume_per_cation_site_A3": 33.55, "by_element": {"Co": {"coordination": 4.9, "bond_A": 2.09, "bader_charge_e": 1.37}, "Hf": {"coordination": 6.3, "bond_A": 2.118, "bader_charge_e": 2.73}, "Zr": {"coordination": 6.4, "bond_A": 2.139, "bader_charge_e": 2.69}, "O": {"coordination": 3.2, "bond_A": 2.129, "bader_charge_e": -1.36}}, "mean_anion_shifts_from_fluorite_A": {"tetragonal_along_a": 0.294, "polar_along_c": -0.117, "antipolar_along_c": 0.094}, "moment_muB": 3.0}, "gap_eV": {"r²SCAN+rVV10": 2.3, "HSE06": 4.56}}}, "across the cation planes": {"motion": "The threefold oxygens go on through a plane of cations, by the Pbcm structure. That moves charge the opposite way to the other two routes.", "barrier_meV_per_formula_unit": {"r²SCAN+rVV10": 142.3, "r²SCAN": 154.0, "PBEsol": 143.3, "LDA": 139.6, "HSE06": 172.2}, "polarisation_uC_per_cm2": {"r²SCAN+rVV10": 66.2, "r²SCAN": 67.6, "PBEsol": 66.3, "LDA": 66.1}, "steepest_slope_as_a_field_there_and_back_MV_per_cm": {"r²SCAN+rVV10": [15.3, 15.4], "r²SCAN": [16.1, 16.2], "PBEsol": [15.6, 15.6], "LDA": [15.5, 15.5]}, "reversed_state's_energy_meV_per_formula_unit": {"r²SCAN+rVV10": 0.6, "r²SCAN": 0.6, "PBEsol": 0.4, "LDA": 0.2}, "r²SCAN+rVV10": {"anions'_mean_travel_against_the_cations_A": 0.7, "effective_charge_of_an_anion_over_that_travel_e": -2.01, "images": {"charge_switched_uC_per_cm2": [0.0, 8.2, 18.3, 31.8, 48.1, 66.4, 84.5, 100.7, 114.0, 124.2, 132.4], "energy_meV_per_formula_unit": [0.0, 8.8, 34.7, 76.9, 122.0, 142.1, 122.3, 77.9, 35.7, 9.6, 0.6], "largest_force_left_eV_per_A": 0.06}}, "top": {"r²SCAN+rVV10": {"a_b_c_A": [5.27, 4.992, 4.978], "volume_per_cation_site_A3": 32.74, "by_element": {"Co": {"coordination": 5.0, "bond_A": 2.04, "bader_charge_e": 1.34}, "Hf": {"coordination": 6.1, "bond_A": 2.113, "bader_charge_e": 2.72}, "Zr": {"coordination": 6.0, "bond_A": 2.122, "bader_charge_e": 2.67}, "O": {"coordination": 3.1, "bond_A": 2.104, "bader_charge_e": -1.35}}, "mean_anion_shifts_from_fluorite_A": {"tetragonal_along_a": 0.355, "polar_along_c": 0.613, "antipolar_along_c": 0.613}, "moment_muB": 3.0}, "gap_eV": {"r²SCAN+rVV10": 2.02, "HSE06": 4.04}}}}, "easiest_uniform_route": {"r²SCAN+rVV10": "by the tetragonal structure", "r²SCAN": "by the tetragonal structure", "PBEsol": "by the tetragonal structure", "LDA": "by the tetragonal structure", "HSE06": "by the tetragonal structure"}, "lowest_free_path_found": {"search": "PET-MAD relaxed 14 paths, towards 3 reversed states. The one that was kept, by its r²SCAN+rVV10 top, began as the route by the tetragonal structure, taken as a moving front. It has 3 high summits in PET-MAD, of which r²SCAN+rVV10 refined 1.", "barrier_meV_per_formula_unit": {"r²SCAN+rVV10": 44.7, "r²SCAN": 45.4, "PBEsol": 43.3, "LDA": 38.6, "HSE06": 43.2}, "r²SCAN+rVV10": {"barrier_eV_per_cell": 1.43, "barrier_over_the_lowest_uniform_one": 0.92, "rows_of_oxygen_at_the_top": {"under a fifth of the way": 0, "on their way": 8, "over four fifths of the way": 0}}, "top": {"r²SCAN+rVV10": {"a_b_c_A": [5.201, 5.066, 5.073], "volume_per_cation_site_A3": 33.42, "by_element": {"Co": {"coordination": 5.0, "bond_A": 2.089, "bader_charge_e": 1.37}, "Hf": {"coordination": 6.4, "bond_A": 2.125, "bader_charge_e": 2.73}, "Zr": {"coordination": 6.5, "bond_A": 2.143, "bader_charge_e": 2.69}, "O": {"coordination": 3.3, "bond_A": 2.134, "bader_charge_e": -1.36}}, "mean_anion_shifts_from_fluorite_A": {"tetragonal_along_a": 0.28, "polar_along_c": -0.088, "antipolar_along_c": -0.069}, "moment_muB": 3.0}, "gap_eV": {"r²SCAN+rVV10": 2.31, "HSE06": 4.65}}}, "changes": {"from": "Hf0.5Zr0.5O2, stress-free", "the barrier to uniform reversal by the tetragonal structure, in meV per formula unit": {"r²SCAN+rVV10": -13.8, "r²SCAN": -12.6, "PBEsol": -12.4, "LDA": -13.9, "HSE06": -13.3, "methods_agree_on_the_sign": "yes"}, "the barrier to uniform reversal with the layers changing roles, in meV per formula unit": "Not compared, as the two cases' bands pass by different structures halfway.", "the barrier to uniform reversal across the cation planes, in meV per formula unit": {"r²SCAN+rVV10": -5.9, "r²SCAN": -7.8, "PBEsol": -9.1, "LDA": -8.7, "HSE06": -9.3, "methods_agree_on_the_sign": "yes"}, "the barrier on the lowest free path found, in meV per formula unit": {"methods_agree_on_the_sign": "yes", "note": "The two paths lead to different reversed states, by different routes, which the methods can rank differently."}, "the polarisation that reverses by the tetragonal structure, in μC/cm²": {"r²SCAN+rVV10": -4.1, "r²SCAN": -4.2, "PBEsol": -4.3, "LDA": -4.4, "methods_agree_on_the_sign": "yes"}, "the polarisation that reverses across the cation planes, in μC/cm²": {"r²SCAN+rVV10": -1.1, "r²SCAN": -0.9, "PBEsol": -0.7, "LDA": -0.6, "methods_agree_on_the_sign": "yes"}}, "r²SCAN+rVV10_structure_at_the_top_by_the_tetragonal_structure": {"cell_A": [[10.422, 0.0, 0.0], [0.0, 10.133, 0.0], [0.0, 0.0, 10.146]], "fractional_positions": {"Co": "0.9989 0.0151 0.0400", "Hf": "0.9913 0.0040 0.5282; 0.0078 0.2375 0.7826; 0.9931 0.4917 0.5153; 0.0102 0.7554 0.2688; 0.2363 0.2462 0.5284; 0.2460 0.7507 0.5239; 0.5017 0.2485 0.2760; 0.5072 0.2544 0.7757; 0.4913 0.5073 0.0313; 0.4886 0.5012 0.5208; 0.5059 0.7469 0.2805; 0.7424 0.0136 0.7643; 0.7467 0.2422 0.0234; 0.7463 0.2497 0.5162; 0.7410 0.7443 0.0326", "Zr": "0.0054 0.2413 0.2707; 0.9887 0.5077 0.0272; 0.0175 0.7324 0.7598; 0.2535 0.0018 0.2700; 0.2571 0.0055 0.7812; 0.2430 0.2474 0.0241; 0.2495 0.5049 0.2748; 0.2615 0.5042 0.7799; 0.2410 0.7536 0.0246; 0.4969 0.0053 0.0268; 0.4888 0.0094 0.5250; 0.5135 0.7484 0.7751; 0.7550 0.9980 0.2660; 0.7509 0.5001 0.2758; 0.7569 0.5025 0.7718; 0.7539 0.7511 0.5254", "O": "0.1485 0.1303 0.1558; 0.0996 0.1150 0.4011; 0.1411 0.1109 0.6497; 0.1072 0.1109 0.9034; 0.0870 0.3697 0.1303; 0.1528 0.3663 0.3845; 0.0794 0.3502 0.6254; 0.1653 0.3516 0.8687; 0.1410 0.6254 0.1461; 0.0985 0.6184 0.3951; 0.1507 0.6161 0.6467; 0.1097 0.6070 0.8951; 0.0980 0.8733 0.1326; 0.1636 0.8584 0.3744; 0.0913 0.8551 0.6163; 0.1530 0.8548 0.8692; 0.3966 0.1363 0.1458; 0.3485 0.1359 0.3963; 0.3916 0.1407 0.6474; 0.3578 0.1368 0.8971; 0.3357 0.3948 0.1266; 0.4040 0.3900 0.3766; 0.3336 0.3919 0.6252; 0.4142 0.3941 0.8810; 0.3932 0.6388 0.1483; 0.3512 0.6340 0.3952; 0.4025 0.6374 0.6448; 0.3585 0.6387 0.8971; 0.3446 0.8922 0.1256; 0.4103 0.8891 0.3809; 0.3401 0.8915 0.6292; 0.4149 0.8917 0.8783; 0.6442 0.1176 0.1442; 0.6005 0.1201 0.3942; 0.6403 0.1349 0.6440; 0.6035 0.1202 0.8934; 0.5871 0.3632 0.1330; 0.6484 0.3673 0.3874; 0.5878 0.3819 0.6415; 0.6653 0.3609 0.8809; 0.6389 0.6182 0.1541; 0.6011 0.6220 0.4054; 0.6551 0.6361 0.6567; 0.6077 0.6200 0.9049; 0.5947 0.8648 0.1372; 0.6612 0.8629 0.3839; 0.5990 0.8840 0.6404; 0.6776 0.8687 0.8876; 0.8886 0.1402 0.1473; 0.8504 0.1219 0.3987; 0.8898 0.1314 0.6456; 0.8540 0.1223 0.8925; 0.8333 0.3938 0.1234; 0.8990 0.3750 0.3797; 0.8330 0.3892 0.6239; 0.9142 0.3901 0.8763; 0.8902 0.6349 0.1519; 0.8488 0.6221 0.4019; 0.9034 0.6211 0.6433; 0.8619 0.6533 0.8948; 0.8483 0.8859 0.1244; 0.9073 0.8766 0.3926; 0.8547 0.8769 0.6639"}}, "run_times": ["tighter r²SCAN+rVV10 relaxations of the phases in our DFT code, 5 runs (95 atoms): 117 to 304 s each on 8 vCPUs (AMD EPYC, Intel Xeon).", "one route's r²SCAN+rVV10 relaxations and elastic bands in our DFT code, with starts and steps from PET-MAD, 3 runs (95 atoms): 1,577 to 6,457 s each on 8 vCPUs (AMD EPYC).", "a search for paths with PET-MAD, and its r²SCAN+rVV10 saddles in our DFT code, 2 runs (95 atoms): 1,925 to 1,933 s each on 16 vCPUs (AMD EPYC).", "r²SCAN+rVV10 single points in our DFT code, with a search for lower electronic states and Bader charges (95 atoms): 1,419 s on 16 vCPUs (AMD EPYC).", "the phases, bands and saddle relaxed again in r²SCAN, in our DFT code, with steps from PET-MAD (95 atoms): 7,483 s on 8 vCPUs (AMD EPYC).", "tighter r²SCAN relaxations of the phases in our DFT code (95 atoms): 628 s on 8 vCPUs (AMD EPYC).", "r²SCAN single points in our DFT code, with a search for lower electronic states (95 atoms): 1,602 s on 16 vCPUs (AMD EPYC).", "the phases, bands and saddle relaxed again in PBEsol, in our DFT code, with steps from PET-MAD (95 atoms): 3,647 s on 8 vCPUs (AMD EPYC).", "tighter PBEsol relaxations of the phases in our DFT code (95 atoms): 997 s on 8 vCPUs (Intel Xeon).", "PBEsol single points in our DFT code, with a search for lower electronic states (95 atoms): 744 s on 16 vCPUs (AMD EPYC).", "the phases, bands and saddle relaxed again in LDA, in our DFT code, with steps from PET-MAD (95 atoms): 3,778 s on 8 vCPUs (AMD EPYC).", "tighter LDA relaxations of the phases in our DFT code (95 atoms): 680 s on 8 vCPUs (Intel Xeon).", "LDA single points in our DFT code, with a search for lower electronic states (95 atoms): 739 s on 16 vCPUs (AMD EPYC).", "HSE06 single points in our DFT code, with a search for lower electronic states (95 atoms): 248 s on one H200.", "r²SCAN+rVV10 single points in our DFT code, with a search for lower electronic states and Berry phases (95 atoms): 7,059 s on 16 vCPUs (Intel Xeon).", "r²SCAN single points in our DFT code, with a search for lower electronic states and Berry phases (95 atoms): 4,997 s on 16 vCPUs (AMD EPYC).", "PBEsol single points in our DFT code, with a search for lower electronic states and Berry phases (95 atoms): 1,878 s on 16 vCPUs (AMD EPYC).", "LDA single points in our DFT code, with a search for lower electronic states and Berry phases (95 atoms): 2,221 s on 16 vCPUs (AMD EPYC)."]}